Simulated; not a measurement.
{"formula": "PbOsF6", "space_group": "P-1", "property": "band gap", "method": {"name": "HSE06, without phonons or spin–orbit coupling", "program": "dft", "known_error": "In our one test on a magnet of a 4d or 5d metal HSE06's gap was about 2 eV wider than the measured one, and in 44 magnetic insulators of 3d metals it missed by 0.7 eV on average."}, "notes": ["Whether the gap is direct is judged in the zone of the magnetic cell, which is twice as large as the crystal's primitive cell and folds its bands.", "Spin–orbit coupling, which is left out, may change this gap.", "The remaining notes are on the crystal's structure and ground state.", "The magnetic orders were compared without spin–orbit coupling, which is strong on Os, and can change which is lowest.", "r²SCAN can choose the wrong magnetic order, or give one to a crystal that really has none."], "caution": "The crystal's structure or ground state is in some doubt; see the notes after the results.", "values": {"band_gap_eV": 2.3, "gap_type": "direct", "least_direct_gap_eV": 2.3, "band_gap_with_spin_orbit_eV": null}, "structure": {"cell": {"a": 4.661, "b": 5.591, "c": 5.705, "alpha": 96.56, "beta": 106.9, "gamma": 113.24}, "sites": [["Pb", "1a", 0, 0, 0], ["Os", "1g", 0, 0.5, 0.5], ["F", "2i", 0.1011, 0.2573, 0.6796], ["F", "2i", 0.2348, 0.4641, 0.2739], ["F", "2i", 0.3664, 0.8243, 0.7654]], "relaxed_in": "r²SCAN", "starting_structure": "a calculated one, made by putting other elements into a structure from the Materials Project or the Crystallography Open Database and relaxing it with the learned potential PET-OMat"}, "ground_state": {"method": "r²SCAN", "program": "dft", "energy_above_hull_meV_per_atom": 76, "band_gap_eV": 0.81, "band_gap_with_spin_orbit_eV": 0.76, "magnetic_order": "antiferromagnetic", "kind_of_order_is_decided_in_this_method": false}, "notes_on_the_results": {"notes": ["HSE06 with spin–orbit coupling isn't set up here for magnets. The change that the coupling makes in r²SCAN would leave a gap of 2.26 eV, but what it does to this partly filled shell there needn't hold in HSE06.", "The remaining notes are on the crystal's structure and ground state.", "The crystal's relaxation began in space group R-3 with 8 atoms in the primitive cell, and didn't keep that symmetry.", "The magnetic order is undecided, since the lowest states are too close to rank with confidence."]}, "run_times": {"this_property": ["HSE06 single point with band energies (16 atoms, 40 k-points, bands at 5 k-points, spin-polarised): 80 s on 16 vCPUs (Intel Xeon)."]}}